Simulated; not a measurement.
{"formula": "Bi4FeAl7O18", "space_group": "P2", "property": "a calculation that gave no result", "of": {"calculation": "a switching path"}, "method": {"name": "a switching path, for the crystal as relaxed in r²SCAN+U (U = 2.5 eV on Fe)", "program": "The DFT code for the ground state"}, "notes": ["The remaining notes are on the crystal's structure and ground state.", "In our tests on oxides, the gap in r²SCAN with a U missed measured ones by 0.5 eV on average, and was about as often too wide as too narrow.", "r²SCAN+U can choose the wrong magnetic order, or give one to a crystal that really has none."], "structure": {"cell": {"a": 7.773, "b": 5.755, "c": 8.173, "beta": 90.15}, "sites": [["Bi", "2e", 0.1747, -0.0027, 0.3319], ["Bi", "2e", 0.3289, 0, 0.8295], ["Fe", "1a", 0, 0.2645, 0], ["Al", "1a", 0, 0.7424, 0], ["Al", "1d", 0.5, 0.2627, 0.5], ["Al", "1d", 0.5, 0.7397, 0.5], ["Al", "2e", 0.15, 0.5048, 0.6583], ["Al", "2e", 0.3552, 0.5027, 0.1626], ["O", "1b", 0, 0.5168, 0.5], ["O", "1c", 0.5, 0.4993, 0], ["O", "2e", 0.1283, 0.7484, 0.7934], ["O", "2e", 0.13, 0.2503, 0.7821], ["O", "2e", 0.1416, 0.5141, 0.0906], ["O", "2e", 0.148, 0.99, 0.0678], ["O", "2e", 0.3584, 0.0004, 0.5658], ["O", "2e", 0.3625, 0.5017, 0.584], ["O", "2e", 0.374, 0.2531, 0.2932], ["O", "2e", 0.3784, 0.7501, 0.2939]], "relaxed_in": "r²SCAN+U (U = 2.5 eV on Fe)", "starting_structure": "a guess, made by putting other elements into another crystal's structure, and relaxing or resizing it with learned potentials"}, "ground_state": {"method": "r²SCAN+U", "program": "dft", "energy_above_hull_meV_per_atom": 7, "magnetic_order": "antiferromagnetic"}, "notes_on_the_results": {"notes": ["The polarisation would be the change from a reference, a non-polar structure halfway to the reversed crystal, and each one that DFT was given couldn't be relaxed, or changed too far as it relaxed. The search found only far references, which take a large shear, or a shift of over 1.2 Å for some atom or 0.56 Å as a root mean square. A real crystal may well not switch by so long a route. Of two far references that were found, DFT was given only the one that a learned potential, PET-OMat, chose after relaxing each itself. No value here is the potential's."]}, "run_times": {"this_calculation": ["The learned potential PET-OMat, screening of polarisation-switching paths (60 atoms, 2 paths): 52 s on 4 vCPUs (AMD EPYC).", "r²SCAN+U relaxation, unconverged (60 atoms, 16 k-points, spin-polarised, 30 steps): 8.0 min on 16 vCPUs (AMD EPYC).", "r²SCAN+U relaxation, 2 runs (60 atoms, spin-polarised): 3.0 min (3×3×3 k-mesh, 8 steps) and 3.4 min (16 k-points, 16 steps) on 16 vCPUs (AMD EPYC).", "r²SCAN+U single point (60 atoms, 48 k-points, spin-polarised): 76 s on 16 vCPUs (AMD EPYC).", "Together these used 4.2 vCPU-hours."]}}